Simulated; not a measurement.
{"formula": "Ca8Al3", "space_group": "P-1", "property": "surface energy and work function", "of": {"face": "(0 0 1)", "terminations": ["3 Ca, with Al at 0.75 Å beneath it as cut", "2 Ca, with Ca at 0.28 Å beneath it as cut"]}, "method": {"name": "r²SCAN on a slab", "program": "dft", "known_error": "In our r²SCAN tests on four faces of Fe and Ni, work functions were 0.25 to 1.0 eV too low, and Fe's mean surface energy matched measurement; other magnets' are untested."}, "notes": ["The slab was started in the crystal's magnetic order, and no other was tried at the face.", "The surface stress is rough: in our test on one face of a metal, it went from 0.8 to 1.9 N/m with the mesh and the thickness.", "The cut breaks 20.4 Ca–Ca (3.52 to 4.00 Å) and 10.2 Ca–Al (3.17 to 3.64 Å) bonds per nm², for the two new faces together.", "The slab's two sides differ, so its energy and stress are their means, and any pair of numbers is in the order of the terminations.", "The slab is bare and stoichiometric. A learned potential (PET-OMat) chose its cut and starting positions, from which r²SCAN relaxed it, with its middle held. A reconstruction may have been missed, and no other thickness was tried."], "caution": "The crystal's structure or ground state is in some doubt; see the notes after the results.", "structure": {"cell": {"a": 9.463, "b": 9.54, "c": 9.608, "alpha": 99.04, "beta": 100.94, "gamma": 119.75}, "sites": [["Ca", "2i", 0.033, 0.702, 0.1494], ["Ca", "2i", 0.0439, 0.7102, 0.7969], ["Ca", "2i", 0.1677, 0.122, 0.3901], ["Ca", "2i", 0.2018, 0.4974, 0.6107], ["Ca", "2i", 0.2742, 0.152, 0.8004], ["Ca", "2i", 0.3793, 0.4006, 0.149], ["Ca", "2i", 0.4206, 0.7687, 0.3937], ["Ca", "2i", 0.4622, 0.0612, 0.1707], ["Al", "1a", 0, 0, 0], ["Al", "1h", 0.5, 0.5, 0.5], ["Al", "2i", 0.1762, 0.8403, 0.5262], ["Al", "2i", 0.3267, 0.6623, 0.9998]], "relaxed_in": "r²SCAN", "starting_structure": "a calculated one from the Materials Project", "slab": {"atoms": 44, "thickness_A": 18.0, "surface_cell": {"a": 9.46, "b": 9.54, "gamma": 119.7}}}, "values": {"mean_surface_energy_J_per_m2": 0.61, "work_function_eV": [2.68, 2.62], "mean_tensile_surface_stress_averaged_over_directions_N_per_m": 0.8, "outer_atoms_move_out_from_slab_middle_A": [{"Ca": 0.0}, {"Ca": 0.05}]}, "ground_state": {"method": "r²SCAN", "program": "dft", "energy_above_hull_meV_per_atom": 0, "magnetic_order": "ferromagnetic", "kind_of_order_is_decided_in_this_method": false}, "notes_on_the_results": {"notes": ["Another cut of this face gives 0.64 J/m², as the mean of its two sides.", "The remaining notes are on the crystal's structure and ground state.", "The magnetic order is undecided, since a rougher run with opposed spins, which are slight within the atomic spheres, ended near or below parallel spins and wasn't followed up. DFT often gives a metal weak moments that the real one lacks, so this one's may not be real."]}, "run_times": {"this_property": ["The learned potential PET-OMat, first guess at the structure, which DFT may not use (22 atoms): 7 s on 4 vCPUs (Intel Xeon).", "The learned potential PET-OMat, screening and relaxations of candidate slabs, 3 runs (at most 96 atoms): from 88 s (1 face) to 7.4 min (13 faces) on 16 vCPUs (AMD EPYC), summing to 11 min.", "r²SCAN relaxation in a fixed cell, 7 runs (spin-polarised, cell with vacuum): from 7.8 min (44 atoms, 16 k-points, 5 steps) to 24 min (88 atoms, 8 k-points, 6 steps) on 16 vCPUs (Intel Xeon), summing to 95 min.", "r²SCAN relaxation in a fixed cell (88 atoms, 8 k-points, spin-polarised, cell with vacuum, 6 steps): 19 min on 32 vCPUs (Intel Xeon).", "r²SCAN single point, 13 runs (spin-polarised): from 4.0 min (44 atoms, 162 k-points) to 35 min (88 atoms, 18 k-points, cell with vacuum) on 16 vCPUs, summing to 3.0 h.", "Together these used 87 vCPU-hours.", "These runs were for 8 cuts of its faces together."]}}